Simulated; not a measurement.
{"formula": "SrLaBi2S6", "space_group": "P2_1/c", "property": "surface energy and band edges", "of": {"face": "(0 1 1)", "termination": "S, with S at 0.51 Å and Bi at 1.13 Å beneath it as cut"}, "method": {"name": "r²SCAN+rVV10 on a slab, with HSE06 for the band edges that are marked so", "program": "dft", "known_error": "In our tests on ten faces, ionisation energies were on average 0.4 eV off in HSE06 and 0.8 in r²SCAN, and up to 1.1 and 1.7 too low (MgO), and seven faces' affinities 0.3 and 0.4 eV off on average, and up to 0.9 and 1.2; the surface energy is untested."}, "notes": ["The band edges are the crystal's own, and leave out the face's states in the gap.", "The cut isn't flat, but goes round some atoms.", "The slab is bare and stoichiometric. A learned potential (PET-OMat) chose its cut and starting positions, from which r²SCAN+rVV10 relaxed it, with its middle held. A reconstruction may have been missed.", "The remaining notes are on the crystal's structure and ground state.", "Without spin–orbit coupling, the gap in r²SCAN+rVV10 of a compound of Pb, Bi or Po can be far wider than the real one, as it is in PbTe and Bi₂Te₃.", "With spin–orbit coupling a gap in r²SCAN+rVV10 is usually too narrow, so it needn't be nearer the real one than the gap without."], "caution": "The crystal's structure or ground state is in some doubt; see the notes after the results.", "structure": {"cell": {"a": 4.177, "b": 14.772, "c": 16.105, "beta": 92.93}, "sites": [["Sr", "4e", 0.2079, 0.2216, 0.328], ["La", "4e", 0.1857, 0.1254, 0.5914], ["Bi", "4e", 0.2531, 0.6284, 0.4704], ["Bi", "4e", 0.2805, 0.5158, 0.7009], ["S", "4e", 0.1561, 0.5428, 0.2008], ["S", "4e", 0.1864, 0.085, 0.9102], ["S", "4e", 0.2342, 0.1749, 0.1331], ["S", "4e", 0.2866, 0.7093, 0.0288], ["S", "4e", 0.2997, 0.6717, 0.7779], ["S", "4e", 0.3431, 0.0118, 0.4473]], "relaxed_in": "r²SCAN+rVV10", "starting_structure": "a guess, made by putting other elements into another crystal's structure, and relaxing or resizing it with learned potentials", "slab": {"atoms": 80, "thickness_A": 21.8, "surface_cell": {"a": 4.18, "b": 21.85, "gamma": 87.8}}}, "values": {"surface_energy_J_per_m2": 0.65, "ionisation_energy_eV": 5.09, "electron_affinity_eV": 4.16, "ionisation_energy_hse06_eV": 5.35, "electron_affinity_hse06_eV": 4.01, "gap_at_face_eV": 0.52, "empty_surface_states_below_conduction_bottom_eV": 0.41, "tensile_surface_stress_averaged_over_directions_N_per_m": 0.3, "outer_atoms_move_out_from_slab_middle_A": {"S": -0.1}}, "ground_state": {"method": "r²SCAN+rVV10", "program": "dft", "energy_above_hull_meV_per_atom": 0, "magnetic_order": "none"}, "notes_on_the_results": {"notes": ["The cut breaks 6.6 Bi–S (2.77 to 3.10 Å) and 6.6 Sr–S (3.09 to 3.22 Å) bonds per nm², besides 4.4 Bi–S (3.31 Å) contacts, for the two new faces together.", "The values leave out spin–orbit coupling, which takes the crystal's gap from 0.93 to 0.65 eV, and can move both band edges.", "The remaining notes are on the crystal's structure and ground state.", "The ground state's band edges weren't searched for again with spin–orbit coupling, so its gap with that may be too wide."]}, "run_times": {"this_property": ["The learned potential PET-OMat, first guess at the structure, which DFT may not use (40 atoms): 15 s on 4 vCPUs (AMD EPYC).", "The learned potential PET-OMat, screening and relaxations of candidate slabs, 3 runs (at most 128 atoms): from 2.1 min (1 face) to 11 min (11 faces) on 16 vCPUs (AMD EPYC), summing to 15 min.", "r²SCAN+rVV10 single point, 21 runs: from 15 s (40 atoms, 42 k-points) to 9.8 min (80 atoms, 52 k-points, cell with vacuum) on 16 vCPUs, summing to 55 min.", "r²SCAN+rVV10 single point (160 atoms, 28 k-points, cell with vacuum): 16 min on 32 vCPUs (Intel Xeon).", "r²SCAN+rVV10 relaxation in a fixed cell, 8 runs (cell with vacuum): from 60 s (40 atoms, 12 k-points, 7 steps) to 4.3 min (80 atoms, 27 k-points, 7 steps) on 16 vCPUs, summing to 19 min.", "HSE06 single point with band energies (40 atoms, 6 k-points, bands at 4 k-points): 64 s on 32 vCPUs (Intel Xeon).", "r²SCAN+rVV10 single point with band energies, 2 runs: 15 s (40 atoms, 24 k-points, bands at 1 k-point) and 93 s (80 atoms, 14 k-points, bands at 16 k-points, cell with vacuum) on 16 vCPUs.", "HSE06 single point, 3 runs (40 atoms, cell with vacuum): from 96 s (10 k-points) to 6.7 min (4 k-points) on 16 vCPUs, summing to 14 min.", "Together these used 37 vCPU-hours.", "These runs were for 6 cuts of its faces together."]}}